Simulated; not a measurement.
{"formula": "Sc4RuIn3", "space_group": "P4/mmm", "property": "orbital make-up of the electronic states", "method": {"name": "r²SCAN, with Löwdin's projections of the states", "program": "our DFT code", "known_error": "In our tests on 61 crystals, our DFT code and VASP agreed within 0.05 eV on a centre and 1 point on a share nine times in ten, but another choice of orbitals often changes a share by 10 to 60% of itself, and typically moves a centre by 0.1 eV, or by 0.3 for an early metal's d and 0.7 for a metal's p."}, "notes": ["Our DFT code projects the states on free atoms' orbitals, made orthogonal by Löwdin's method, and our own script averages over energy, so counts and shares are approximate.", "A shell's centre is the mean energy of the middle 80% of its filled states, over all its element's atoms, and its marks are the means around their 10% and 90% points. Its count includes its share of the bonds, so a formally empty shell has one too.", "Energies are from the Fermi level, and states are counted down to −12 eV, or −17 for Sc 3d, In 5s and In 5p. A shell may have gaps between its marks, so its centre is a mean and needn't be a level. Weight in a distant band can pull a mark far out, and the centre too.", "Densities of states are of both spins, and are converged to about 5%, except beside narrow peaks and in dips. Those at the Fermi level are averaged over about 0.1 eV, so beside a steep edge they take in its tail.", "The rest of the states lies in shells that aren't named, such as most elements' outer s, or in no orbital, as between the atoms. Most metals' empty p shells aren't projected on, so their neighbours' counts and shares take in part of that weight.", "The d shell of Sc is wide enough to take in part of the neighbours' states, so its weight in the filled states and at the Fermi level can be too high.", "These states are calculated without spin–orbit coupling, which would split In 5p.", "The remaining notes are on the crystal's structure and ground state.", "r²SCAN can give a metal moments that are too large, or that the real one lacks, and can choose the wrong order."], "structure": {"cell": {"a": 3.297, "c": 15.334}, "sites": [["Sc", "2g", 0, 0, 0.0979], ["Sc", "2g", 0, 0, 0.365], ["Ru", "1c", 0.5, 0.5, 0], ["In", "1d", 0.5, 0.5, 0.5], ["In", "2h", 0.5, 0.5, 0.2329]], "relaxed_in": "r²SCAN", "starting_structure": "a calculated one from the Alexandria database"}, "values": {"filled_shells": {"Sc 3d": {"electrons_per_atom": 1.9, "centre_eV": -1.8, "lower_mark_eV": -4.5, "upper_mark_eV": -0.4}, "Ru 4d": {"electrons_per_atom": 7.4, "centre_eV": -2.33, "lower_mark_eV": -3.4, "upper_mark_eV": -1.4}, "In 5s": {"electrons_per_atom": 1.2, "centre_eV": -6.03, "lower_mark_eV": -8.1, "upper_mark_eV": -2.9}, "In 5p": {"electrons_per_atom": 2.4, "centre_eV": -2.62, "lower_mark_eV": -6.2, "upper_mark_eV": -0.8}}, "states_at_the_fermi_level_per_eV_per_atom": 0.4, "mean_states_per_eV_per_atom_in_ranges_from_the_fermi_level": {"−1.5 to 0 eV": 0.59, "−0.3 to 0 eV": 0.42, "0 to 0.3 eV": 0.46, "0 to 1.5 eV": 0.8}, "shares_at_the_fermi_level_percent": {"Sc 3d": 62, "In 5p": 21, "Ru 4d": 9, "In 5s": 2, "the rest": 5}, "states_at_the_fermi_level_per_eV_per_atom_of_its_element": {"Sc 3d": 0.5, "Ru 4d": 0.3, "In 5s": 0.024, "In 5p": 0.23}}, "ground_state": {"method": "r²SCAN", "program": "our DFT code", "energy_above_hull_meV_per_atom": 6, "magnetic_order": "antiferromagnetic"}, "notes_on_the_results": {"notes": ["Within 1.5 eV of the Fermi level the density of states, per eV and atom and averaged over about 0.1 eV, is highest (1.22) at +0.90 eV. Within 1.5 eV of the Fermi level it is lowest (0.39) at −0.05 eV."]}, "run_times": {"this_property": ["Our DFT code, r²SCAN single point with density of states (8 atoms, 363 k-points, 2,000-point k-mesh for the density of states, spin-polarised): 54 s on 16 vCPUs (AMD EPYC)."]}}